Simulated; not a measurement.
{"formula": "Bi7Nb3O18", "space_group": "P1", "property": "point defect", "of": {"defect": "W on Nb's site", "site": ["Nb", "1a", 0.828, 0.6408, 0.7931]}, "method": {"name": "DD-RSH-CAM supercell at one k-point, with the atoms held where r²SCAN left them after a search in PBEsol, and corrected for its size", "program": "VASP 6.6.1, with our DFT code for the band gap and the permittivities, and pydefect 0.10.1 for the correction", "known_error": "Seventeen donors' levels were 0.19 eV from measured ones on average, but the six deeper than 0.1 eV were 0.4 off and the worst 1.7."}, "notes": ["Charges from +1 to −1 were calculated, in a supercell of 112 atoms whose images lie 10.1 Å apart. There, at one mean-value k-point, away from Γ, VASP relaxed ten defect structures with PBEsol, and then, with r²SCAN, the best at each charge that the defect held. A relaxation stops, often at its first step in the second functional, once it is predicted to gain under 4 meV more in the first or 8 meV in the second, and that gain is counted. One that runs out of steps may have up to 50 meV left. The size correction (after Kumagai and Oba) uses a static permittivity of 44 to 188 by axis. Of three sites it is on the one that is lowest at a charge of +1, by 0.12 and 0.14 eV in PBEsol. Its other charges were started only there, and on another site its levels may differ. Of the six sites that Nb has, only three were calculated.", "Only the nearest neighbours are listed, so longer bonds may be left out."], "caution": "Some of these results are doubtful; see the notes after them.", "values": {"host_band_gap_eV": 3.84, "stable_charges": null, "transition_levels": [{"charges": "+1/0", "above_valence_band_eV": null, "below_conduction_band_eV": null}]}, "structure": {"cell": {"a": 6.668, "b": 7.623, "c": 16.656, "alpha": 103.24, "beta": 94.14, "gamma": 89.88}, "sites": [["Bi", "1a", 0, 0, 0], ["Bi", "1a", 0.0015, 0.4763, 0.9748], ["Bi", "1a", 0.1232, 0.5371, 0.6171], ["Bi", "1a", 0.1406, 0.034, 0.585], ["Bi", "1a", 0.2925, 0.9032, 0.7952], ["Bi", "1a", 0.3558, 0.3866, 0.7932], ["Bi", "1a", 0.4653, 0.7543, 0.0148], ["Bi", "1a", 0.4717, 0.2506, 0.0156], ["Bi", "1a", 0.6207, 0.8027, 0.6151], ["Bi", "1a", 0.6341, 0.2884, 0.5858], ["Bi", "1a", 0.6558, 0.0942, 0.1995], ["Bi", "1a", 0.7116, 0.5876, 0.1878], ["Bi", "1a", 0.9094, 0.7052, 0.4107], ["Bi", "1a", 0.9807, 0.2176, 0.4032], ["Nb", "1a", 0.1827, 0.8373, 0.1869], ["Nb", "1a", 0.1871, 0.3336, 0.1899], ["Nb", "1a", 0.4289, 0.4612, 0.4153], ["Nb", "1a", 0.4283, 0.9552, 0.409], ["Nb", "1a", 0.828, 0.6408, 0.7931], ["Nb", "1a", 0.832, 0.1337, 0.7889], ["O", "1a", 0.1171, 0.5028, 0.4337], ["O", "1a", 0.1224, 0.9274, 0.4429], ["O", "1a", 0.1278, 0.5774, 0.7581], ["O", "1a", 0.1327, 0.1736, 0.7752], ["O", "1a", 0.1322, 0.5953, 0.1989], ["O", "1a", 0.1592, 0.312, 0.0578], ["O", "1a", 0.1628, 0.7367, 0.0595], ["O", "1a", 0.2405, 0.0745, 0.1568], ["O", "1a", 0.2865, 0.8257, 0.6622], ["O", "1a", 0.3016, 0.9282, 0.2965], ["O", "1a", 0.3054, 0.9779, 0.9635], ["O", "1a", 0.3088, 0.3613, 0.2959], ["O", "1a", 0.3125, 0.4678, 0.9316], ["O", "1a", 0.3326, 0.3179, 0.644], ["O", "1a", 0.3511, 0.217, 0.4355], ["O", "1a", 0.4593, 0.9723, 0.5348], ["O", "1a", 0.4656, 0.6941, 0.39], ["O", "1a", 0.4696, 0.562, 0.5333], ["O", "1a", 0.4891, 0.3628, 0.1545], ["O", "1a", 0.4911, 0.7858, 0.1557], ["O", "1a", 0.5519, 0.0939, 0.8005], ["O", "1a", 0.5569, 0.6995, 0.7945], ["O", "1a", 0.6403, 0.0342, 0.0708], ["O", "1a", 0.6926, 1.0045, 0.3986], ["O", "1a", 0.6964, 0.3936, 0.3994], ["O", "1a", 0.7347, 0.5231, 0.0625], ["O", "1a", 0.7759, 0.1363, 0.6702], ["O", "1a", 0.7879, 0.5348, 0.6638], ["O", "1a", 0.8018, 0.4079, 0.8187], ["O", "1a", 0.8816, 0.7772, 0.5374], ["O", "1a", 0.8963, 0.8797, 0.7609], ["O", "1a", 0.9068, 0.1592, 0.9102], ["O", "1a", 0.9094, 0.8968, 0.1963], ["O", "1a", 0.9101, 0.2941, 0.2004], ["O", "1a", 0.9254, 0.7499, 0.9043], ["O", "1a", 0.9693, 0.2602, 0.5312]], "relaxed_in": "r²SCAN", "starting_structure": "a guess, made by putting other elements into another crystal's structure, and relaxing or resizing it with learned potentials"}, "ground_state": {"method": "r²SCAN", "program": "our DFT code", "energy_above_hull_meV_per_atom": 1, "magnetic_order": "none"}, "notes_on_the_results": {"notes": ["VASP then ran DD-RSH-CAM on two of the defect's structures and on the perfect cell, with the atoms held. Those are the states that were stable in r²SCAN or might become so, and the hybrid hasn't tested any other charge. The valence-band top is the perfect cell's highest level, moved by r²SCAN's step from its k-point to the true top, and the gap of 3.8 eV is DD-RSH-CAM's by our DFT code. These values leave out spin–orbit coupling, which hardly changes the ground state's gap. DD-RSH-CAM's share of exact exchange falls from 100% at short range to 17% at long range, which is the inverse of the crystal's electronic permittivity, and is half way between at 0.4 Å. Where a band edge is made of d levels whose shell isn't full, DD-RSH-CAM's gap can be far too wide: by 1 to 3 eV in the monoxides from MnO to NiO (Liu et al., 2020, J. Phys.: Condens. Matter 32, 015502). In our tests it is 0.7 eV too wide in TiO₂, whose shell is empty, and in LiCoO₂, whose cobalt has no moment, it is 6.5 eV where HSE06 gives 4.2.", "The study in r²SCAN has these doubts. An electron traps itself beside it by 0.33 eV, and in the perfect crystal by perhaps 0.23 eV, so the defect hardly binds it, and the energy and levels at a charge of 0 aren't counted. The hybrid ran only on its structures, so a level beside a charge of 0 isn't settled here either.", "As the Fermi level rises through the gap, the defect's charge seems to go from +1 to 0. (+1/0) isn't settled, and came out 3.02 eV above the valence-band top and 0.81 eV below the conduction-band bottom. No negative state was found to be stable in the gap (but no starting structure put a second electron into the first one's distortion).", "Counting from the valence-band top, the study from r²SCAN's energies, in HSE06's gap of 3.3 eV, has (+1/0) at 2.92 eV. That puts (+1/0) 0.33 eV below HSE06's conduction-band bottom. That study's energy at a charge of 0 isn't plain r²SCAN's, whose self-interaction tends to spread a carrier. The trapped electron's energy is taken from its orbital, as calculated in the same structure without that carrier. Not all of that study's levels are settled.", "At a charge of +1, it has 6 O at 1.83 to 2.03 Å, where Nb had 6 O at 1.86 to 2.15 Å. At a charge of 0, with one unpaired electron and 75% of the atoms' spin on one W, it has 6 O at 1.81 to 2.10 Å, where Nb had 6 O at 1.86 to 2.15 Å.", "At a charge of 0, DD-RSH-CAM leaves a force of 0.8 eV/Å, net of any in the perfect cell, on an atom, so that state might gain up to some tenths of an eV by relaxing. With self-interaction taken out, the study in r²SCAN traps an electron 0.33 eV from the conduction-band bottom, at a charge of 0. Methods can differ by half an eV or more on such a carrier, even on one structure.", "Where W has a partly filled d or f shell, its levels are less sure, since its structures and spins are r²SCAN's, and a hybrid too can misplace such a shell. At a charge of −1 the extra electrons spread widely from each of the search's usual starting structures that settled in PBEsol, whose conduction band lies too low. A DX centre isn't ruled out.", "The remaining notes are on the crystal's structure and ground state.", "Without spin–orbit coupling, a wide gap in r²SCAN of an oxide of Bi is typically within about 10% of the measured edge of absorption."]}, "run_times": {"this_property": ["Our DFT code, r²SCAN DFPT permittivity and Born charges with their ground state (56 atoms, 24 k-points, further k-points of its own for the field's response): 3.7 min on 16 vCPUs (AMD EPYC).", "Our DFT code, RPA@r²SCAN dielectric matrix at one q-point with its ground state (56 atoms, 2 k-points, 3,428 empty bands, 100 eV screening cutoff): 7.5 min on 16 vCPUs (AMD EPYC).", "Our DFT code, DD-RSH-CAM single point (56 atoms, 12 k-points): 19 min on 32 vCPUs (AMD EPYC).", "Our DFT code, DD-RSH-CAM's screened stand-in single point with band energies (56 atoms, 12 k-points, bands at 2 k-points): 13 min on 32 vCPUs (AMD EPYC).", "Our DFT code, r²SCAN single point (56 atoms, 12 k-points): 19 s on 16 vCPUs (AMD EPYC).", "Our DFT code, HSE06 single point with band energies (56 atoms, 12 k-points, bands at 2 k-points): 11 min on 32 vCPUs (AMD EPYC).", "Our DFT code, r²SCAN single point with band energies (56 atoms, 32 k-points, bands at 4 k-points): 67 s on 16 vCPUs (Intel Xeon).", "Our DFT code, r²SCAN DFPT Γ-point phonons, permittivity and Born charges with their ground state (56 atoms, 24 k-points, further k-points of its own for the field's response): 92 min on 16 vCPUs (AMD EPYC).", "pydefect, finite-size charge corrections, 17 runs: 2 to 5 s each on 4 vCPUs, summing to 57 s.", "Its runs, timed or not, include those on the perfect crystal, and the semilocal search for the defect's structures."]}}